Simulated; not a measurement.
{"material": "amorphous SiO₂/largely crystalline HfO₂ with an oxide layer of 50% Sc and 50% Sr", "family": "dipole layers between amorphous silica and largely crystalline hafnia", "design": {"dopant": "Sr", "codopant": "Sc", "share": 50}, "added_cations_1e14_per_cm2": {"Sc": 3.63, "Sr": 3.63}, "method": "Learned potentials made this structure. NEP89 quenched the two films, and PET-MAD relaxed them, and then, with every mass set to 25 u, melted the middle of the stack at 5000 K, held it at 3200 K for 4.5 ps, cooled it to 1400 K in 9 ps and then to 100 K, and relaxed it. r²SCAN at 500 eV (PAW, Γ point, dipole correction) then relaxed it for up to 12 steps, towards 0.12 eV/Å. Atoms tagged 0 stayed where the potentials put them, and those tagged 2 moved as one body. The undoped stacks' and crystalline oxides' values were calculated beforehand in the DFT code, with the same PAW files. A threshold shift is the vacuum step of a blank, which is the same stack with a layer of HfO₂, less this stack's.", "check_against_measurements": "This method missed its check: for six elements, differences between mean shifts were 0.32 V off, where 0.25 was allowed and predicting no change gives 0.44. That supports a large change's direction, and not its size. The other quantities are unchecked. Measured with Sc alone, in other stacks: −0.05 V for a whole film of its oxide, with fixed charge taken out (Adachi et al., ECS Transactions 11(4), 157, 2007). Measured with Sr alone, in other stacks: the most negative of five caps of unknown dose (Kirsch et al., Applied Physics Letters, 2008), whose shifts were 0.25 to 0.6 V in size (Sivasubramani et al., VLSI Symposium 2007).", "limits": "There is no silicon channel, gate metal or fixed charge, and the layer was put at the interface by hand. The potentials have no explicit long-range electrostatics. PET-MAD's energies favour large dipoles more than r²SCAN's do, so it probably exaggerates differences between layers. The slab's free faces can set its gap. The melt's height is fixed by an assumed volume for each oxide, which the added thickness mostly repeats.", "note": "This is one small glass. Its step scatters from glass to glass by 0.6 to 1.2 V, depending on the layer, so only the mean of many is a prediction. A state's shares are as the DFT code divides it among the atoms, and another division would give other shares.", "zero_of_the_shifts": "The blank only adds HfO₂ to HfO₂, which should shift nothing, yet its vacuum step lies 0.26 ± 0.05 V from that of the stack with no layer, for an unknown cause. So the zero of these shifts is unsure by about that much, and those from the blank were mostly more negative than the measured ones.", "threshold_shift_of_all_cells_V": {"mean": -0.715, "standard_error": 0.079, "cells": 128, "mean_from_the_stack_with_no_layer": -0.45}, "r2SCAN": {"vacuum_step_hafnia_less_silica_eV": -1.108, "slab_gap_eV": 3.635, "highest_filled_state_shares": {"Si": 0.03, "O": 0.94, "Hf": 0.0, "Sc": 0.0, "Sr": 0.04}, "lowest_empty_state_shares": {"Si": 0.0, "O": 0.39, "Hf": 0.57, "Sc": 0.04, "Sr": 0.0}, "threshold_shift_V": -0.585, "largest_force_left_eV_per_angstrom": 0.053, "dopants": {"Sc": {"effective_coordination_number": 4.96, "oxygen_bond_angstrom": 2.075, "share_of_its_oxygens_on_Si": 0.47, "share_of_its_oxygens_on_Hf": 0.58}, "Sr": {"effective_coordination_number": 5.49, "oxygen_bond_angstrom": 2.537, "share_of_its_oxygens_on_Si": 0.86, "share_of_its_oxygens_on_Hf": 0.48}}, "Si_O_Si_bridges": 38, "oxygens_on_one_Si": 20, "O_O_bonds": 0}, "structure_from_the_learned_potentials": {"cell_angstrom": [10.5, 10.5, 29.0], "elements": "Si O O O O O Si O O O O O Si Si O Si O O O Si O O O Si O Si Si Si O O Si Si O Si Si Si O O O Si Si O Si O O Si O O O O O Si O Si O O O O Si O Si O Si O O O O O O O O O O O O O O O Hf Hf O O O O O Hf Hf Hf Hf O O O O O O O Hf O Hf Hf O Hf O Hf Hf O O O O O Hf O O O O O O Hf O O O Hf O O Hf Hf O Hf O O Hf O Hf Hf O Hf O O O O O O Hf Hf O O O Sc Sc O O O O Sc O Sc Sr Sr O Sr Sr O", "tags": "110111110011111110000100100001110110001000001000001010101010001011100111111222121221212111212211212222212221112112122112121111122212212211122211111111111111111111", "positions_angstrom": [[9.411, 2.903, 11.321], [3.565, 6.983, 12.956], [5.498, 1.942, 7.81], [5.561, 8.365, 11.883], [7.861, 2.482, 11.422], [4.041, 4.418, 12.172], [2.544, 6.808, 9.465], [0.678, 0.429, 14.116], [8.62, 5.064, 6.71], [3.021, 6.167, 8.016], [2.996, 1.245, 12.622], [9.495, 4.519, 11.147], [4.894, 8.733, 10.465], [8.53, 3.323, 15.496], [1.88, 5.275, 13.389], [5.643, 7.424, 15.783], [6.915, 5.406, 11.343], [2.45, 4.68, 5.807], [6.457, 4.384, 8.039], [3.416, 8.642, 6.271], [3.221, 0.674, 7.45], [8.329, 5.922, 9.215], [1.993, 8.897, 7.067], [6.089, 3.212, 6.988], [8.537, 0.736, 13.687], [8.752, 9.887, 7.332], [2.376, 6.126, 6.501], [6.188, 8.374, 7.822], [5.011, 3.895, 5.984], [3.8, 1.905, 9.951], [2.986, 5.592, 12.22], [4.027, 1.049, 11.425], [9.232, 0.253, 6.032], [8.372, 5.808, 10.903], [10.018, 1.496, 13.937], [0.744, 7.982, 7.594], [3.233, 3.182, 7.802], [9.786, 8.64, 7.504], [1.151, 7.587, 9.128], [7.53, 5.58, 7.826], [8.826, 3.444, 6.611], [0.48, 1.343, 7.65], [0.002, 1.269, 6.09], [3.533, 9.895, 5.241], [2.316, 5.838, 10.74], [3.462, 3.5, 6.203], [7.404, 2.807, 6.14], [4.726, 8.61, 7.204], [8.807, 0.345, 8.651], [3.287, 2.171, 5.296], [3.992, 9.387, 13.84], [3.953, 1.818, 8.352], [9.242, 8.955, 16.121], [2.821, 0.724, 5.844], [9.99, 2.593, 15.185], [9.991, 2.781, 5.683], [5.506, 1.561, 11.859], [9.069, 2.975, 8.153], [4.746, 8.098, 13.272], [6.768, 6.92, 7.404], [9.789, 1.638, 8.71], [0.836, 6.633, 6.663], [0.242, 8.361, 16.189], [7.237, 9.408, 7.158], [4.099, 10.098, 10.695], [10.216, 2.019, 10.198], [10.256, 2.546, 12.678], [3.229, 7.18, 5.59], [1.272, 0.677, 5.329], [9.0, 6.924, 11.912], [8.625, 4.836, 16.039], [6.109, 8.716, 9.394], [0.947, 8.795, 19.908], [8.981, 5.472, 20.138], [3.885, 3.491, 17.92], [10.097, 5.404, 23.71], [2.04, 5.409, 23.749], [7.608, 3.661, 21.941], [5.161, 3.618, 19.583], [0.892, 0.154, 23.33], [6.377, 3.505, 17.908], [10.134, 3.653, 21.753], [2.041, 8.903, 23.75], [0.402, 7.318, 14.929], [4.841, 5.415, 23.691], [2.644, 1.748, 18.015], [3.472, 8.908, 22.215], [10.243, 3.858, 19.66], [2.505, 5.101, 18.214], [3.039, 1.536, 16.017], [4.843, 1.915, 23.693], [1.694, 9.214, 16.163], [10.134, 7.155, 21.753], [4.882, 7.16, 21.733], [3.725, 8.933, 20.115], [8.892, 3.704, 18.281], [8.725, 5.411, 22.237], [2.254, 5.208, 16.27], [8.724, 1.911, 22.237], [0.892, 7.156, 23.332], [7.61, 7.163, 21.942], [6.133, 0.163, 23.325], [4.841, 8.912, 23.689], [2.285, 8.942, 18.411], [0.893, 3.655, 23.332], [2.354, 0.155, 21.932], [4.882, 3.658, 21.737], [3.699, 10.44, 18.094], [1.197, 0.4, 18.467], [3.715, 5.248, 20.047], [6.134, 3.662, 23.324], [0.531, 7.743, 17.696], [6.13, 8.742, 19.162], [7.281, 5.413, 23.754], [6.31, 1.914, 19.974], [2.356, 3.658, 21.935], [10.097, 8.911, 23.709], [6.954, 1.971, 13.236], [4.044, 7.406, 15.717], [2.043, 1.904, 23.749], [8.81, 0.18, 18.202], [6.134, 7.163, 23.322], [6.219, 6.19, 16.635], [0.883, 5.621, 19.331], [4.881, 7.14, 19.631], [7.676, 9.073, 17.752], [3.717, 1.844, 19.932], [3.473, 1.908, 22.218], [7.284, 1.914, 23.759], [7.606, 0.164, 21.943], [7.584, 5.308, 17.839], [7.281, 8.914, 23.755], [3.472, 5.41, 22.217], [5.126, 0.153, 19.537], [2.353, 7.158, 21.93], [8.724, 8.914, 22.236], [8.895, 8.907, 20.089], [6.238, 0.596, 17.807], [1.362, 3.26, 18.57], [4.881, 0.161, 21.736], [10.101, 1.905, 23.706], [10.132, 0.151, 21.75], [10.042, 7.211, 19.543], [10.157, 0.006, 19.679], [9.34, 1.911, 20.097], [5.479, 2.229, 14.581], [3.793, 7.701, 9.923], [7.794, 1.954, 18.499], [5.638, 2.103, 16.521], [3.305, 7.108, 18.325], [7.668, 2.19, 16.259], [7.921, 3.544, 13.975], [8.433, 7.173, 18.156], [2.375, 6.648, 14.985], [6.173, 5.555, 19.415], [2.552, 0.03, 14.667], [8.377, 8.587, 13.743], [5.666, 3.76, 10.524], [6.013, 7.486, 14.144], [9.938, 5.285, 13.588], [3.185, 3.184, 14.122], [6.436, 8.768, 16.25]]}, "structure_after_r2SCAN": {"cell_angstrom": [10.5, 10.5, 29.0], "elements": "Si O O O O O Si O O O O O Si Si O Si O O O Si O O O Si O Si Si Si O O Si Si O Si Si Si O O O Si Si O Si O O Si O O O O O Si O Si O O O O Si O Si O Si O O O O O O O O O O O O O O O Hf Hf O O O O O Hf Hf Hf Hf O O O O O O O Hf O Hf Hf O Hf O Hf Hf O O O O O Hf O O O O O O Hf O O O Hf O O Hf Hf O Hf O O Hf O Hf Hf O Hf O O O O O O Hf Hf O O O Sc Sc O O O O Sc O Sc Sr Sr O Sr Sr O", "tags": "110111110011111110000100100001110110001000001000001010101010001011100111111222121221212111212211212222212221112112122112121111122212212211122211111111111111111111", "positions_angstrom": [[9.426, 2.733, 11.308], [3.587, 6.662, 12.798], [5.498, 1.942, 7.81], [5.606, 8.19, 11.842], [7.89, 2.25, 11.335], [3.982, 4.105, 11.98], [2.515, 6.732, 9.464], [0.674, 0.066, 13.924], [8.62, 5.064, 6.71], [3.021, 6.167, 8.016], [3.036, 0.987, 12.598], [9.46, 4.345, 11.128], [4.894, 8.587, 10.456], [8.563, 2.95, 15.367], [1.863, 4.98, 13.238], [5.716, 6.935, 15.604], [6.9, 5.26, 11.266], [2.45, 4.68, 5.807], [6.457, 4.384, 8.039], [3.416, 8.642, 6.271], [3.221, 0.674, 7.45], [8.357, 5.878, 9.202], [1.993, 8.897, 7.067], [6.089, 3.212, 6.988], [8.556, 0.429, 13.527], [8.752, 9.887, 7.332], [2.376, 6.126, 6.501], [6.188, 8.374, 7.822], [5.011, 3.895, 5.984], [3.79, 1.79, 9.943], [2.95, 5.297, 12.062], [4.034, 0.865, 11.361], [9.232, 0.253, 6.032], [8.37, 5.66, 10.872], [10.039, 1.161, 13.812], [0.744, 7.982, 7.594], [3.233, 3.182, 7.802], [9.786, 8.64, 7.504], [1.16, 7.581, 9.13], [7.53, 5.58, 7.826], [8.826, 3.444, 6.611], [0.48, 1.343, 7.65], [0.002, 1.269, 6.09], [3.533, 9.895, 5.241], [2.23, 5.662, 10.637], [3.462, 3.5, 6.203], [7.404, 2.807, 6.14], [4.726, 8.61, 7.204], [8.807, 0.345, 8.651], [3.287, 2.171, 5.296], [4.062, 9.012, 13.792], [3.953, 1.818, 8.352], [9.293, 8.586, 15.903], [2.821, 0.724, 5.844], [10.01, 2.187, 15.112], [9.991, 2.781, 5.683], [5.542, 1.295, 11.745], [9.069, 2.975, 8.153], [4.785, 7.726, 13.18], [6.768, 6.92, 7.404], [9.789, 1.638, 8.71], [0.836, 6.633, 6.663], [0.286, 7.99, 15.956], [7.237, 9.408, 7.158], [4.038, 9.921, 10.632], [10.298, 1.958, 10.172], [10.277, 2.308, 12.635], [3.229, 7.18, 5.59], [1.272, 0.677, 5.329], [9.01, 6.742, 11.888], [8.674, 4.468, 15.898], [6.111, 8.66, 9.397], [0.994, 8.324, 19.665], [8.995, 4.984, 19.824], [3.963, 3.0, 17.637], [10.141, 4.916, 23.436], [2.084, 4.922, 23.475], [7.652, 3.174, 21.667], [5.197, 3.142, 19.347], [0.936, -0.334, 23.056], [6.448, 3.078, 17.731], [10.179, 3.166, 21.479], [2.085, 8.415, 23.476], [0.43, 6.932, 14.728], [4.886, 4.928, 23.417], [2.674, 1.269, 17.785], [3.517, 8.42, 21.941], [10.294, 3.371, 19.388], [2.55, 4.62, 17.957], [3.063, 1.136, 15.797], [4.887, 1.427, 23.419], [1.759, 8.788, 15.911], [10.178, 6.668, 21.479], [4.927, 6.672, 21.459], [3.764, 8.456, 19.845], [8.972, 3.191, 17.997], [8.769, 4.924, 21.963], [2.314, 4.768, 16.013], [8.769, 1.424, 21.963], [0.937, 6.668, 23.058], [7.654, 6.676, 21.668], [6.177, -0.324, 23.051], [4.886, 8.425, 23.415], [2.333, 8.478, 18.163], [0.938, 3.167, 23.058], [2.398, -0.332, 21.658], [4.926, 3.171, 21.463], [3.735, 9.976, 17.837], [1.232, -0.071, 18.216], [3.738, 4.753, 19.773], [6.179, 3.175, 23.05], [0.575, 7.332, 17.444], [6.162, 8.269, 18.901], [7.326, 4.925, 23.48], [6.344, 1.429, 19.736], [2.401, 3.171, 21.661], [10.142, 8.424, 23.435], [6.982, 1.675, 13.133], [4.12, 6.955, 15.546], [2.088, 1.417, 23.475], [8.844, -0.273, 17.954], [6.179, 6.675, 23.048], [6.26, 5.728, 16.509], [0.906, 5.149, 19.033], [4.919, 6.67, 19.36], [7.743, 8.608, 17.522], [3.749, 1.378, 19.676], [3.518, 1.42, 21.944], [7.329, 1.427, 23.485], [7.65, -0.323, 21.669], [7.668, 4.852, 17.724], [7.326, 8.427, 23.481], [3.517, 4.923, 21.943], [5.171, -0.326, 19.266], [2.398, 6.671, 21.656], [8.768, 8.426, 21.962], [8.931, 8.436, 19.814], [6.252, 0.16, 17.55], [1.431, 2.796, 18.34], [4.925, -0.326, 21.462], [10.146, 1.417, 23.432], [10.177, -0.336, 21.476], [10.106, 6.747, 19.273], [10.195, -0.466, 19.417], [9.38, 1.435, 19.837], [5.474, 1.995, 14.416], [3.819, 7.51, 9.972], [7.823, 1.479, 18.244], [5.611, 1.738, 16.336], [3.328, 6.628, 18.078], [7.646, 1.79, 16.02], [7.98, 3.23, 13.842], [8.503, 6.731, 17.907], [2.406, 6.322, 14.815], [6.206, 5.092, 19.248], [2.588, -0.293, 14.419], [8.309, 8.344, 13.574], [5.77, 3.521, 10.48], [6.045, 6.987, 13.959], [9.921, 5.028, 13.548], [3.181, 2.965, 14.074], [6.53, 8.292, 16.004]]}, "run_times": ["melt and quench of 2 cells with the learned potential PET-MAD, 64 runs (162 atoms): 1,805 to 4,701 s each on 4 vCPUs (AMD EPYC, Intel Xeon).", "r²SCAN relaxation, 128 runs (162 atoms): 118 to 1,779 s each on 16 vCPUs (AMD EPYC, Intel Xeon).", "HSE06 single point, 4 runs (162 atoms): 430 to 992 s each on 16 vCPUs (AMD EPYC, Intel Xeon)."]}